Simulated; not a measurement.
{"formula": "NpOs2", "space_group": "Fd-3m", "property": "orbital make-up of the electronic states", "method": {"name": "r²SCAN, with Löwdin's projections of the states", "program": "our DFT code", "known_error": "In our tests on 61 crystals, our DFT code and VASP agreed within 0.05 eV on a centre and 1 point on a share nine times in ten, but another choice of orbitals often changes a share by 10 to 60% of itself, and typically moves a centre by 0.1 eV, or by 0.3 for an early metal's d and 0.7 for a metal's p."}, "notes": ["Our DFT code projects the states on free atoms' orbitals, made orthogonal by Löwdin's method, and our own script averages over energy, so counts and shares are approximate.", "A shell's centre is the mean energy of the middle 80% of its filled states, over all its element's atoms, and its marks are the means around their 10% and 90% points. Its count includes its share of the bonds, so a formally empty shell has one too.", "Energies are from the Fermi level, and states are counted down to −12 eV, or −17 for Np 6d. A shell may have gaps between its marks, so its centre is a mean and needn't be a level. Weight in a distant band can pull a mark far out, and the centre too.", "In reality the 5f states of Np are much changed by spin–orbit coupling and by correlation, which are left out, so their figures are only a rough guide.", "Densities of states are of both spins, and are converged to about 5%, except beside narrow peaks and in dips. Those at the Fermi level are averaged over about 0.1 eV, so beside a steep edge they take in its tail.", "The rest of the states lies in shells that aren't named, such as most elements' outer s, or in no orbital, as between the atoms. Most metals' empty p shells aren't projected on, so their neighbours' counts and shares take in part of that weight.", "The d shell of Np is wide enough to take in part of the neighbours' states, so its weight in the filled states and at the Fermi level can be too high.", "These states are calculated without spin–orbit coupling, which would split Os 5d.", "The remaining notes are on the crystal's structure and ground state.", "A real form can lie above another if it is made at high pressure or temperature. DFT can also misrank two forms, as r²SCAN puts rutile above anatase, and hcp Co above bcc.", "A partly filled 5f shell has several states in r²SCAN, and a calculation can end in one that is up to 0.1 eV per atom above the lowest, with another gap and another ranking of the magnetic orders. In our tests, r²SCAN's volumes for metals with moments on uranium, plutonium or americium ran from 6% too small to 15% too large.", "The ground state's moments on neptunium are the spins alone, without the orbital moments that spin–orbit coupling brings. The real moments on neptunium, and their order, may be quite different, and in many such metals they vanish.", "DFT can miss strong correlation in the 5f bands of neptunium, so the real states at the Fermi level may be quite different.", "r²SCAN can give a metal moments that are too large, or that the real one lacks, and can choose the wrong order."], "caution": "The crystal's structure or ground state is in some doubt; see the notes after the results.", "structure": {"origin_choice": 2, "cell": {"a": 7.554}, "sites": [["Np", "8a", 0.125, 0.125, 0.125], ["Os", "16d", 0.5, 0.5, 0.5]], "relaxed_in": "r²SCAN", "starting_structure": "a measured one from the Crystallography Open Database"}, "values": {"filled_shells": {"Np 6d": {"electrons_per_atom": 2.6, "centre_eV": -3.12, "lower_mark_eV": -5.7, "upper_mark_eV": -0.8}, "Np 5f": {"electrons_per_atom": 4.0, "centre_eV": -0.99, "lower_mark_eV": -2.4, "upper_mark_eV": -0.3}, "Os 5d": {"electrons_per_atom": 6.8, "centre_eV": -3.07, "lower_mark_eV": -5.4, "upper_mark_eV": -0.8}}, "states_at_the_fermi_level_per_eV_per_atom": 1.06, "mean_states_per_eV_per_atom_in_ranges_from_the_fermi_level": {"−1.5 to 0 eV": 1.57, "−0.3 to 0 eV": 0.92, "0 to 0.3 eV": 1.22, "0 to 1.5 eV": 1.46}, "shares_at_the_fermi_level_percent": {"Os 5d": 49, "Np 5f": 36, "Np 6d": 10, "the rest": 5}, "states_at_the_fermi_level_per_eV_per_atom_of_its_element": {"Np 6d": 0.33, "Np 5f": 1.14, "Os 5d": 0.78}}, "ground_state": {"method": "r²SCAN", "program": "our DFT code", "energy_above_hull_meV_per_atom": 14, "magnetic_order": "ferromagnetic"}, "notes_on_the_results": {"notes": ["Within 1.5 eV of the Fermi level the density of states, per eV and atom and averaged over about 0.1 eV, is highest (2.57) at −0.75 eV. It stays above half of that from −1.58 to −0.33 eV, which reaches beyond those 1.5 eV. Within 1.5 eV of the Fermi level it is lowest (0.85) at −0.10 eV.", "The remaining notes are on the crystal's structure and ground state.", "The crystal lies 14 meV per atom above another structure of this formula, one built by analogy with a form of CeOs₂, in space group P6_3/mmc."]}, "run_times": {"this_property": ["Our DFT code, r²SCAN single point with density of states (6 atoms, 8×8×8 k-mesh, 15×15×15 k-mesh for the density of states, spin-polarised): 40 s on 4 vCPUs (AMD EPYC)."]}}